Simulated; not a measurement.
{"formula": "BaCoF4", "space_group": "I4/mcm", "property": "magnetic ground state among collinear orders", "method": {"name": "r²SCAN+U (U = 2.3 eV on Co)", "program": "dft", "known_error": "On oxides and halides with a U in our tests, it told rightly whether a magnet has a net moment or is an antiferromagnet in 158 of 184, missed measured ordered moments by 0.3 μB on average, and gave an order to 10 of 11 that really have none. Its competing phases and elements may have used any of our builds. Put on one zero, their energies agreed within 0.13 meV per atom in nine of ten, but about one magnetic run in fifty ended in another state."}, "notes": ["The moments are spins alone, and a site's is that within a sphere whose radius is about 0.4 of its atom's shortest bond.", "In our tests on five chlorides and bromides, the gap in r²SCAN with a U was up to 1.5 eV too narrow. We have tested no fluoride, whose gap may be several eV too narrow."], "caution": "Some of these results are doubtful; see the notes after them.", "values": {"magnetic_order": "ferromagnetic", "kind_of_order_is_decided_in_this_method": false, "net_moment_μB_per_formula_unit": 3.0, "magnetisation_T": 0.35, "site_moments_μB": {"Co": 2.58, "F": 0.04}, "list_of_orders": [{"order": "spins opposed in none of the Co–Co pairs at 4.22 Å and all at 5.63 Å", "energy_meV_per_magnetic_atom": -0.2}, {"order": "parallel spins", "energy_meV_per_magnetic_atom": 0}, {"order": "spins opposed in half of the Co–Co pairs at 4.22 Å and none at 5.63 Å", "energy_meV_per_magnetic_atom": 0.0}, {"order": "spins opposed in half of the Co–Co pairs at 4.22 Å and all at 5.63 Å", "energy_meV_per_magnetic_atom": 0.0}, {"order": "spins opposed in all of the Co–Co pairs at 4.22 Å and none at 5.63 Å", "energy_meV_per_magnetic_atom": 0.1}]}, "measured": ["Measured on BaCoF4 (Cmc21): ordered moment 3.4 μB (for Co, 4.7 K).", "Measured on BaCoF4 (phase not stated): ordered moment 3.4 μB (for Co, 4.7 K, neutron diffraction)."], "structure": {"cell": {"a": 5.964, "c": 11.25}, "sites": [["Ba", "4a", 0, 0, 0.25], ["Co", "4d", 0, 0.5, 0], ["F", "16l", 0.1672, 0.6672, 0.12]], "relaxed_in": "r²SCAN+U (U = 2.3 eV on Co)", "starting_structure": "a calculated one from the Alexandria database"}, "ground_state": {"method": "r²SCAN+U", "program": "dft", "energy_above_hull_meV_per_atom": 111}, "notes_on_the_results": {"notes": ["By their coarse meshes of k-points, the list's energies can be several meV off.", "The lowest orders that were compared lie within 1 meV per magnetic atom of each other, so in this method the crystal would order only below about 10 K, if at all, unless other pairs of spins couple more strongly.", "Another structure of this formula, a measured one (COD 4103704) in space group Cmc2_1, lies 109 meV per atom below the crystal.", "The magnetic order is undecided, since the lowest states are too close to rank with confidence. One of them has opposed spins and no net moment, and the values are for another.", "No state is clearly lower than this one, of those found from eight collinear starts. The list's distances and energies, per Co, are from rougher runs with fewer k-points, on the structure relaxed from parallel spins. With the full k-points, and relaxed only where that promised a gain, the best other state lies 0.2 meV per Co lower. That is so slight that parallel spins are shown by convention. The gap depends on the order: in r²SCAN+U and on the same k-points, another state, with opposed spins and no net moment, has a gap that is 0.10 eV wider. In the rougher runs, an opposed order at +0.3 meV per Co has a gap in r²SCAN+U that is 0.17 eV wider than parallel spins'. The list leaves out further states, from 0.0 up.", "The electrons with a U may settle in several states, and this is the lowest that a search found in this cell."]}}